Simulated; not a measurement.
{"formula": "BeAl2O4", "space_group": "Pnma", "property": "permittivity and refractive index", "units": {}, "notes": ["The starting structure is a measured one from the Crystallography Open Database, with 28 atoms in the primitive cell.", "A method without structure_from relaxed the crystal itself. Its time sums all of its runs on this crystal, with any search of magnetic orders. A method with structure_from starts from that ground state, whose runs its time leaves out, and so does one with relaxed_again_from, which then relaxes the crystal by its own method. Runs on elements and free atoms, which many crystals share, are mostly left out too. Machines differ, so like runs' times can differ severalfold. K-points are counted before symmetry."], "notes_on_several_methods": [{"methods": ["B3LYP", "HSE06", "HSE06+D3", "HSEsol", "PBE0", "r²SCAN0", "r²SCANh"], "note": "The force constants come from a coarser k-mesh than usual, and are corrected by the change that r²SCAN shows between the two."}], "calculated": {"the local density approximation": [{"method": "LDA", "program": "our DFT code", "structure_from": "LDA", "calculation": "the dielectric response", "qualified_as": {"refractive index": "of the electrons alone, at long wavelengths", "birefringence": "of the electrons alone, at long wavelengths; in size"}, "values": {"static permittivity": 8.76, "electronic permittivity": 3.15, "refractive index": 1.78, "birefringence": 0.00769}, "details": {"static permittivity": "a mean over directions, with 9.17 along a, 8.92 along b and 8.18 along c of the calculated Pnma cell", "electronic permittivity": "a mean over directions, with 3.15 along a, 3.17 along b and 3.14 along c of the calculated Pnma cell", "refractive index": "a mean over directions, with 1.77 along a, 1.78 along b and 1.77 along c of the calculated Pnma cell"}, "vCPU_hours": 1.1, "longest_run": "Our DFT code, LDA DFPT Γ-point phonons, permittivity and Born charges with their ground state (28 atoms, 48 k-points): 4.2 min on 16 vCPUs (Intel Xeon)"}], "GGAs": [{"method": "BLYP", "program": "our DFT code", "structure_from": "BLYP", "calculation": "the dielectric response", "qualified_as": {"refractive index": "of the electrons alone, at long wavelengths", "birefringence": "of the electrons alone, at long wavelengths; in size"}, "values": {"static permittivity": 10.0, "electronic permittivity": 3.11, "refractive index": 1.76, "birefringence": 0.00945}, "details": {"static permittivity": "a mean over directions, with 10.6 along a, 10.3 along b and 9.23 along c of the calculated Pnma cell", "electronic permittivity": "a mean over directions, with 3.11 along a, 3.13 along b and 3.09 along c of the calculated Pnma cell", "refractive index": "a mean over directions, with 1.76 along a, 1.77 along b and 1.76 along c of the calculated Pnma cell"}, "vCPU_hours": 0.44, "longest_run": "Our DFT code, BLYP DFPT Γ-point phonons, permittivity and Born charges with their ground state (28 atoms, 40 k-points, 48-point k-mesh for the field's response in a reduced basis): 99 s on 16 vCPUs (Intel Xeon)"}, {"method": "PBE", "program": "our DFT code", "structure_from": "PBE", "calculation": "the dielectric response", "qualified_as": {"refractive index": "of the electrons alone, at long wavelengths", "birefringence": "of the electrons alone, at long wavelengths; in size"}, "values": {"static permittivity": 9.58, "electronic permittivity": 3.18, "refractive index": 1.78, "birefringence": 0.00939}, "details": {"static permittivity": "a mean over directions, with 10 along a, 9.83 along b and 8.89 along c of the calculated Pnma cell", "electronic permittivity": "a mean over directions, with 3.18 along a, 3.2 along b and 3.17 along c of the calculated Pnma cell", "refractive index": "a mean over directions, with 1.78 along a, 1.79 along b and 1.78 along c of the calculated Pnma cell"}, "vCPU_hours": 1.5, "longest_run": "Our DFT code, PBE DFPT Γ-point phonons, permittivity and Born charges with their ground state (28 atoms, 48 k-points): 5.5 min on 16 vCPUs (Intel Xeon)"}, {"method": "PBEsol", "program": "our DFT code", "structure_from": "PBEsol", "calculation": "the dielectric response", "qualified_as": {"refractive index": "of the electrons alone, at long wavelengths", "birefringence": "of the electrons alone, at long wavelengths; in size"}, "values": {"static permittivity": 9.12, "electronic permittivity": 3.2, "refractive index": 1.79, "birefringence": 0.0086}, "details": {"static permittivity": "a mean over directions, with 9.55 along a, 9.32 along b and 8.5 along c of the calculated Pnma cell", "electronic permittivity": "a mean over directions, with 3.19 along a, 3.21 along b and 3.18 along c of the calculated Pnma cell", "refractive index": "a mean over directions, with 1.79 along a, 1.79 along b and 1.78 along c of the calculated Pnma cell"}, "vCPU_hours": 0.43, "longest_run": "Our DFT code, PBEsol DFPT Γ-point phonons, permittivity and Born charges with their ground state (28 atoms, 48 k-points): 97 s on 16 vCPUs (AMD EPYC)"}, {"method": "revPBE", "program": "our DFT code", "structure_from": "revPBE", "calculation": "the dielectric response", "qualified_as": {"refractive index": "of the electrons alone, at long wavelengths", "birefringence": "of the electrons alone, at long wavelengths; in size"}, "values": {"static permittivity": 9.88, "electronic permittivity": 3.18, "refractive index": 1.78, "birefringence": 0.00957}, "details": {"static permittivity": "a mean over directions, with 10.3 along a, 10.2 along b and 9.14 along c of the calculated Pnma cell", "electronic permittivity": "a mean over directions, with 3.18 along a, 3.2 along b and 3.17 along c of the calculated Pnma cell", "refractive index": "a mean over directions, with 1.78 along a, 1.79 along b and 1.78 along c of the calculated Pnma cell"}, "vCPU_hours": 0.53, "longest_run": "Our DFT code, revPBE DFPT Γ-point phonons, permittivity and Born charges with their ground state (28 atoms, 40 k-points, 48-point k-mesh for the field's response in a reduced basis): 2.0 min on 16 vCPUs (Intel Xeon)"}, {"method": "RPBE", "program": "our DFT code", "structure_from": "RPBE", "calculation": "the dielectric response", "qualified_as": {"refractive index": "of the electrons alone, at long wavelengths", "birefringence": "of the electrons alone, at long wavelengths; in size"}, "values": {"static permittivity": 9.97, "electronic permittivity": 3.19, "refractive index": 1.78, "birefringence": 0.00972}, "details": {"static permittivity": "a mean over directions, with 10.4 along a, 10.3 along b and 9.22 along c of the calculated Pnma cell", "electronic permittivity": "a mean over directions, with 3.18 along a, 3.2 along b and 3.17 along c of the calculated Pnma cell", "refractive index": "a mean over directions, with 1.78 along a, 1.79 along b and 1.78 along c of the calculated Pnma cell"}, "vCPU_hours": 0.49, "longest_run": "Our DFT code, RPBE DFPT Γ-point phonons, permittivity and Born charges with their ground state (28 atoms, 40 k-points, 48-point k-mesh for the field's response in a reduced basis): 1.9 min on 16 vCPUs (Intel Xeon)"}], "GGAs with dispersion forces": [{"method": "PBE+D3", "program": "our DFT code", "structure_from": "PBE+D3", "calculation": "the dielectric response", "qualified_as": {"refractive index": "of the electrons alone, at long wavelengths", "birefringence": "of the electrons alone, at long wavelengths; in size"}, "values": {"static permittivity": 9.13, "electronic permittivity": 3.16, "refractive index": 1.78, "birefringence": 0.00849}, "details": {"static permittivity": "a mean over directions, with 9.57 along a, 9.32 along b and 8.5 along c of the calculated Pnma cell", "electronic permittivity": "a mean over directions, with 3.16 along a, 3.18 along b and 3.15 along c of the calculated Pnma cell", "refractive index": "a mean over directions, with 1.78 along a, 1.78 along b and 1.77 along c of the calculated Pnma cell"}, "vCPU_hours": 1.1, "longest_run": "Our DFT code, PBE+D3 DFPT Γ-point phonons, permittivity and Born charges with their ground state (28 atoms, 48 k-points): 4.2 min on 16 vCPUs (Intel Xeon)"}, {"method": "revPBE+D3", "program": "our DFT code", "structure_from": "revPBE+D3", "calculation": "the dielectric response", "qualified_as": {"refractive index": "of the electrons alone, at long wavelengths", "birefringence": "of the electrons alone, at long wavelengths; in size"}, "values": {"static permittivity": 8.96, "electronic permittivity": 3.15, "refractive index": 1.77, "birefringence": 0.00798}, "details": {"static permittivity": "a mean over directions, with 9.4 along a, 9.13 along b and 8.34 along c of the calculated Pnma cell", "electronic permittivity": "a mean over directions, with 3.14 along a, 3.16 along b and 3.14 along c of the calculated Pnma cell", "refractive index": "a mean over directions, with 1.77 along a, 1.78 along b and 1.77 along c of the calculated Pnma cell"}, "vCPU_hours": 0.83, "longest_run": "Our DFT code, revPBE+D3 DFPT Γ-point phonons, permittivity and Born charges with their ground state (28 atoms, 48 k-points): 3.1 min on 16 vCPUs (Intel Xeon)"}], "meta-GGAs": [{"method": "r²SCAN", "program": "our DFT code", "structure_from": "r²SCAN", "calculation": "the dielectric response", "qualified_as": {"refractive index": "of the electrons alone, at long wavelengths", "birefringence": "of the electrons alone, at long wavelengths; in size"}, "values": {"static permittivity": 8.79, "electronic permittivity": 2.99, "refractive index": 1.73, "birefringence": 0.00712}, "details": {"static permittivity": "a mean over directions, with 9.22 along a, 8.97 along b and 8.18 along c of the calculated Pnma cell", "electronic permittivity": "a mean over directions, with 2.98 along a, 3 along b and 2.98 along c of the calculated Pnma cell"}, "vCPU_hours": 1.4, "longest_run": "Our DFT code, r²SCAN DFPT Γ-point phonons, permittivity and Born charges with their ground state (28 atoms, 48 k-points): 5.2 min on 16 vCPUs (Intel Xeon)"}, {"method": "r²SCAN", "program": "VASP 6.6.1", "structure_from": "r²SCAN", "calculation": "the dielectric response", "qualified_as": {"refractive index": "of the electrons alone, at long wavelengths", "birefringence": "of the electrons alone, at long wavelengths; in size"}, "notes": ["VASP calculated the response to a field from finite fields, and the vibrations at Γ from displacements in r²SCAN, for the crystal as our DFT code relaxed it."], "values": {"static permittivity": 8.77, "electronic permittivity": 2.99, "refractive index": 1.73, "birefringence": 0.00702}, "details": {"static permittivity": "a mean over directions, with 9.18 along a, 8.93 along b and 8.19 along c of the calculated Pnma cell", "electronic permittivity": "a mean over directions, with 2.98 along a, 3 along b and 2.98 along c of the calculated Pnma cell"}}, {"method": "r²SCAN", "program": "our DFT code", "structure_from": "r²SCAN+rVV10", "calculation": "the dielectric response", "qualified_as": {"refractive index": "of the electrons alone, at long wavelengths", "birefringence": "of the electrons alone, at long wavelengths; in size"}, "values": {"electronic permittivity": 2.99, "refractive index": 1.73, "birefringence": 0.00692}, "details": {"electronic permittivity": "a mean over directions, with 2.98 along a, 3 along b and 2.98 along c of the calculated Pnma cell"}, "vCPU_hours": 6.9, "longest_run": "Our DFT code, r²SCAN+rVV10 finite-difference Γ-point phonons with their ground state (28 atoms, 48 k-points): 25 min on 16 vCPUs (Intel Xeon)", "time_is_shared_with": ["r²SCAN+rVV10"]}, {"method": "r²SCAN", "program": "our DFT code", "structure_from": "r²SCAN+D4", "calculation": "the dielectric response", "qualified_as": {"refractive index": "of the electrons alone, at long wavelengths", "birefringence": "of the electrons alone, at long wavelengths; in size"}, "values": {"electronic permittivity": 2.98, "refractive index": 1.73, "birefringence": 0.00693}, "details": {"electronic permittivity": "a mean over directions, with 2.98 along a, 3 along b and 2.98 along c of the calculated Pnma cell", "refractive index": "a mean over directions, with 1.73 along a, 1.73 along b and 1.72 along c of the calculated Pnma cell"}, "vCPU_hours": 1.0, "longest_run": "Our DFT code, r²SCAN+D4 finite-difference Γ-point phonons with their ground state (28 atoms, 48 k-points): 2.3 min on 16 vCPUs (Intel Xeon)", "time_is_shared_with": ["r²SCAN+D4"]}, {"method": "r²SCAN+D3", "program": "our DFT code", "structure_from": "r²SCAN+D3", "calculation": "the dielectric response", "qualified_as": {"refractive index": "of the electrons alone, at long wavelengths", "birefringence": "of the electrons alone, at long wavelengths; in size"}, "values": {"static permittivity": 8.61, "electronic permittivity": 2.98, "refractive index": 1.73, "birefringence": 0.00683}, "details": {"static permittivity": "a mean over directions, with 9.03 along a, 8.77 along b and 8.03 along c of the calculated Pnma cell", "electronic permittivity": "a mean over directions, with 2.98 along a, 3 along b and 2.97 along c of the calculated Pnma cell", "refractive index": "a mean over directions, with 1.73 along a, 1.73 along b and 1.72 along c of the calculated Pnma cell"}, "vCPU_hours": 2.0, "longest_run": "Our DFT code, r²SCAN+D3 DFPT Γ-point phonons, permittivity and Born charges with their ground state (28 atoms, 48 k-points): 7.4 min on 16 vCPUs (Intel Xeon)"}, {"method": "r²SCAN+D4", "program": "our DFT code", "structure_from": "r²SCAN+D4", "calculation": "the dielectric response", "values": {"static permittivity": 8.66}, "details": {"static permittivity": "a mean over directions, with 9.09 along a, 8.82 along b and 8.07 along c of the calculated Pnma cell"}, "vCPU_hours": 1.0, "longest_run": "Our DFT code, r²SCAN+D4 finite-difference Γ-point phonons with their ground state (28 atoms, 48 k-points): 2.3 min on 16 vCPUs (Intel Xeon)", "time_is_shared_with": ["r²SCAN"]}, {"method": "r²SCAN+rVV10", "program": "our DFT code", "structure_from": "r²SCAN+rVV10", "calculation": "the dielectric response", "values": {"static permittivity": 8.67}, "details": {"static permittivity": "a mean over directions, with 9.1 along a, 8.84 along b and 8.08 along c of the calculated Pnma cell"}, "vCPU_hours": 6.9, "longest_run": "Our DFT code, r²SCAN+rVV10 finite-difference Γ-point phonons with their ground state (28 atoms, 48 k-points): 25 min on 16 vCPUs (Intel Xeon)", "time_is_shared_with": ["r²SCAN"]}], "hybrid functionals": [{"method": "B3LYP", "program": "our DFT code", "structure_from": "B3LYP", "calculation": "the dielectric response", "qualified_as": {"refractive index": "of the electrons alone, at long wavelengths", "birefringence": "of the electrons alone, at long wavelengths; in size"}, "values": {"static permittivity": 9.3, "electronic permittivity": 2.93, "refractive index": 1.71, "birefringence": 0.00581}, "details": {"static permittivity": "a mean over directions, with 9.79 along a, 9.51 along b and 8.6 along c of the calculated Pnma cell", "electronic permittivity": "a mean over directions, with 2.93 along a, 2.95 along b and 2.93 along c of the calculated Pnma cell", "refractive index": "a mean over directions, with 1.71 along a, 1.72 along b and 1.71 along c of the calculated Pnma cell"}, "vCPU_hours": 6.3, "longest_run": "Our DFT code, B3LYP DFPT Γ-point phonons with their ground state (28 atoms, 18 k-points): 13 min on 16 vCPUs (Intel Xeon)"}, {"method": "HSE06", "program": "our DFT code", "structure_from": "HSE06", "calculation": "the dielectric response", "qualified_as": {"refractive index": "of the electrons alone, at long wavelengths", "birefringence": "of the electrons alone, at long wavelengths; in size"}, "values": {"static permittivity": 8.82, "electronic permittivity": 2.97, "refractive index": 1.72, "birefringence": 0.00524}, "details": {"static permittivity": "a mean over directions, with 9.23 along a, 9.02 along b and 8.22 along c of the calculated Pnma cell", "electronic permittivity": "a mean over directions, with 2.96 along a, 2.98 along b and 2.96 along c of the calculated Pnma cell", "refractive index": "a mean over directions, with 1.72 along a, 1.73 along b and 1.72 along c of the calculated Pnma cell"}, "vCPU_hours": 12, "longest_run": "Our DFT code, HSE06 DFPT Γ-point phonons with their ground state (28 atoms, 18 k-points): 33 min on 16 vCPUs (Intel Xeon)"}, {"method": "HSE06+D3", "program": "our DFT code", "structure_from": "HSE06+D3", "calculation": "the dielectric response", "qualified_as": {"refractive index": "of the electrons alone, at long wavelengths", "birefringence": "of the electrons alone, at long wavelengths; in size"}, "values": {"static permittivity": 8.41, "electronic permittivity": 2.96, "refractive index": 1.72, "birefringence": 0.00502}, "details": {"static permittivity": "a mean over directions, with 8.81 along a, 8.57 along b and 7.86 along c of the calculated Pnma cell", "electronic permittivity": "a mean over directions, with 2.95 along a, 2.97 along b and 2.95 along c of the calculated Pnma cell"}, "vCPU_hours": 6.3, "longest_run": "Our DFT code, HSE06+D3 DFPT Γ-point phonons with their ground state (28 atoms, 18 k-points): 12 min on 16 vCPUs (Intel Xeon)"}, {"method": "HSEsol", "program": "our DFT code", "structure_from": "HSEsol", "calculation": "the dielectric response", "qualified_as": {"refractive index": "of the electrons alone, at long wavelengths", "birefringence": "of the electrons alone, at long wavelengths; in size"}, "values": {"static permittivity": 8.57, "electronic permittivity": 2.97, "refractive index": 1.72, "birefringence": 0.00494}, "details": {"static permittivity": "a mean over directions, with 8.97 along a, 8.74 along b and 8 along c of the calculated Pnma cell", "electronic permittivity": "a mean over directions, with 2.97 along a, 2.99 along b and 2.97 along c of the calculated Pnma cell", "refractive index": "a mean over directions, with 1.72 along a, 1.73 along b and 1.72 along c of the calculated Pnma cell"}, "vCPU_hours": 6.0, "longest_run": "Our DFT code, HSEsol DFPT Γ-point phonons with their ground state (28 atoms, 18 k-points): 13 min on 16 vCPUs (Intel Xeon)"}, {"method": "PBE0", "program": "our DFT code", "structure_from": "PBE0", "calculation": "the dielectric response", "qualified_as": {"refractive index": "of the electrons alone, at long wavelengths", "birefringence": "of the electrons alone, at long wavelengths; in size"}, "values": {"static permittivity": 8.85, "electronic permittivity": 2.96, "refractive index": 1.72, "birefringence": 0.00526}, "details": {"static permittivity": "a mean over directions, with 9.27 along a, 9.05 along b and 8.24 along c of the calculated Pnma cell", "electronic permittivity": "a mean over directions, with 2.96 along a, 2.98 along b and 2.96 along c of the calculated Pnma cell", "refractive index": "a mean over directions, with 1.72 along a, 1.73 along b and 1.72 along c of the calculated Pnma cell"}, "vCPU_hours": 9.4, "longest_run": "Our DFT code, PBE0 DFPT Γ-point phonons with their ground state (28 atoms, 18 k-points): 18 min on 16 vCPUs (Intel Xeon)"}, {"method": "r²SCAN with independent particles and HSE06's gap", "program": "our DFT code", "structure_from": "r²SCAN", "calculation": "an absorption spectrum", "qualified_as": {"electronic permittivity": "a mean over directions"}, "values": {"electronic permittivity": 2.86}, "vCPU_hours": 0.71, "longest_run": "Our DFT code, r²SCAN single point with independent-particle optics (28 atoms, 105 k-points, 68 empty bands): 7.0 min on 4 vCPUs (Intel Xeon)", "time_is_shared_with": ["r²SCAN with independent particles and HSE06's gap, at 589 nm", "r²SCAN with independent particles and HSE06's gap, at long wavelengths"]}, {"method": "r²SCAN with independent particles and HSE06's gap, at 589 nm", "program": "our DFT code", "structure_from": "r²SCAN", "calculation": "an absorption spectrum", "qualified_as": {"refractive index": "a mean over directions", "birefringence": "in size"}, "values": {"refractive index": 1.7, "birefringence": 0.00707}, "vCPU_hours": 0.71, "longest_run": "Our DFT code, r²SCAN single point with independent-particle optics (28 atoms, 105 k-points, 68 empty bands): 7.0 min on 4 vCPUs (Intel Xeon)", "time_is_shared_with": ["r²SCAN with independent particles and HSE06's gap", "r²SCAN with independent particles and HSE06's gap, at long wavelengths"]}, {"method": "r²SCAN with independent particles and HSE06's gap, at long wavelengths", "program": "our DFT code", "structure_from": "r²SCAN", "calculation": "an absorption spectrum", "qualified_as": {"refractive index": "a mean over directions", "birefringence": "in size"}, "values": {"refractive index": 1.69, "birefringence": 0.0067}, "vCPU_hours": 0.71, "longest_run": "Our DFT code, r²SCAN single point with independent-particle optics (28 atoms, 105 k-points, 68 empty bands): 7.0 min on 4 vCPUs (Intel Xeon)", "time_is_shared_with": ["r²SCAN with independent particles and HSE06's gap", "r²SCAN with independent particles and HSE06's gap, at 589 nm"]}, {"method": "r²SCAN0", "program": "our DFT code", "structure_from": "r²SCAN0", "calculation": "the dielectric response", "qualified_as": {"refractive index": "of the electrons alone, at long wavelengths", "birefringence": "of the electrons alone, at long wavelengths; in size"}, "values": {"static permittivity": 8.46, "electronic permittivity": 2.87, "refractive index": 1.69, "birefringence": 0.00467}, "details": {"static permittivity": "a mean over directions, with 8.86 along a, 8.62 along b and 7.88 along c of the calculated Pnma cell", "electronic permittivity": "a mean over directions, with 2.86 along a, 2.88 along b and 2.86 along c of the calculated Pnma cell", "refractive index": "a mean over directions, with 1.69 along a, 1.7 along b and 1.69 along c of the calculated Pnma cell"}, "vCPU_hours": 8.2, "longest_run": "Our DFT code, r²SCAN0 DFPT Γ-point phonons with their ground state (28 atoms, 18 k-points): 15 min on 16 vCPUs (AMD EPYC)"}, {"method": "r²SCANh", "program": "our DFT code", "structure_from": "r²SCANh", "calculation": "the dielectric response", "qualified_as": {"refractive index": "of the electrons alone, at long wavelengths", "birefringence": "of the electrons alone, at long wavelengths; in size"}, "values": {"static permittivity": 8.64, "electronic permittivity": 2.93, "refractive index": 1.71, "birefringence": 0.00503}, "details": {"static permittivity": "a mean over directions, with 9.06 along a, 8.82 along b and 8.05 along c of the calculated Pnma cell", "electronic permittivity": "a mean over directions, with 2.93 along a, 2.94 along b and 2.93 along c of the calculated Pnma cell", "refractive index": "a mean over directions, with 1.71 along a, 1.72 along b and 1.71 along c of the calculated Pnma cell"}, "vCPU_hours": 6.8, "longest_run": "Our DFT code, r²SCANh DFPT Γ-point phonons with their ground state (28 atoms, 18 k-points): 16 min on 16 vCPUs (Intel Xeon)"}]}}